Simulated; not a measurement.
{"formula": "PrScO3", "space_group": "Pnma", "property": "relaxed structure and ground state", "method": {"name": "PBE0", "program": "our DFT code", "in_general": "The crystal is relaxed with density functional theory in our DFT code, a plane-wave PAW code, using PBE0, a hybrid functional with a quarter of exact exchange, with spin. DFT starts from a learned potential's guess (PET-MAD or PET-OMat) where that lies near the starting structure, and from the starting structure too where the guess goes far. A few collinear magnetic orders are tried wherever a moment survives, and the relaxation keeps the starting symmetry unless such an order lowers it. All this is at 0 K, for perfectly ordered crystals, without zero-point energy, spin–orbit coupling, a Hubbard U or long-range dispersion forces. Here r²SCAN relaxes each crystal first and searches its magnetic orders. PBE0 then relaxes it again on a coarser k-mesh, and its energy is corrected to the usual mesh by the change that r²SCAN shows between the two. In HSE06, where we tested it, that leaves an error of about 2 meV per atom in an insulator, and up to 20 in a metal. Where both functionals give a crystal no moments and a gap of over 0.15 eV, and r²SCAN shows that the coarser mesh displaces its structure, that is corrected in the same way.", "caveats": ["Holding 4f in the core can leave false steps in formation energy against La and Lu, which keep it in the valence. We haven't measured them in PBE0. A frozen 4f shell overstates the lanthanides' contraction. In our r²SCAN tests against measured cells, insulators' volumes were typically 2% too large with Pr or Nd and 1 to 2% too small with Dy to Tm, against 0.5% too large with Y, La or Lu.", "Our PAW files hold the 4f electrons of Pr in the core, as those of a trivalent ion, so its 4f moments and levels are left out unless a method treats that shell by name."]}, "notes": ["Pr is calculated as trivalent, with its 4f electrons held in the core, so their moment and levels are left out. Its PAW file is pslibrary's, regenerated by Quantum ESPRESSO 7.5's atomic code with an added f projector that was set by agreement with VASP.", "Holding 4f in the core can leave false steps in formation energy against La and Lu, which keep it in the valence. We haven't measured them in PBE0. A frozen 4f shell overstates the lanthanides' contraction. In our r²SCAN tests against measured cells, insulators' volumes were typically 2% too large with Pr or Nd and 1 to 2% too small with Dy to Tm, against 0.5% too large with Y, La or Lu."], "structure": {"cell": {"a": 5.805, "b": 8.041, "c": 5.608}, "sites": [["Pr", "4c", 0.0534, 0.25, 0.4853], ["Sc", "4a", 0, 0, 0], ["O", "4c", 0.4624, 0.25, 0.6037], ["O", "8d", 0.2023, 0.5552, 0.7017]], "relaxed_in": "PBE0", "starting_structure": "a measured one from the Crystallography Open Database", "before_relaxation": {"space_group": "Pnma", "cell": {"a": 5.78, "b": 8.025, "c": 5.608}, "sites": [["Pr", "4c", 0.0507, 0.25, 0.4879], ["Sc", "4a", 0, 0, 0], ["O", "4c", 0.4605, 0.25, 0.6052], ["O", "8d", 0.1992, 0.5555, 0.6977]]}}, "values": {"volume_Å3_per_atom": 13.09, "density_g_per_cm3": 5.93, "formation_energy_eV_per_atom": -3.636, "band_gap_eV": 6.86, "least_direct_gap_eV": 6.86, "magnetic_order_without_4f_moments": "none"}, "measured": ["Measured at 298 K: a = 5.780 Å, b = 8.025 Å and c = 5.608 Å (Gesing et al., Zeitschrift für Kristallographie - New Crystal Structures 224, 365, 2009; COD 8103032). The relaxed volume is 0.6% larger. In the measured cell, the relaxed fractional coordinates put every atom within 0.03 Å of its measured place."], "notes_on_the_results": {"notes": ["Relaxed PrScO₃: space group Pnma, 20 atoms in the primitive cell, 13.09 Å³ per atom, 5.93 g/cm³", "Neighbours: Pr has 8 O at 2.36 to 2.87 Å [1 more O at 3.35 Å]. Sc has 6 O (2 at 2.09, 2 at 2.10 and 2 at 2.11 Å) [ScO₆ octahedron]. O1 has 2 Sc at 2.10 Å (146° apart) and 2 Pr at 2.36 and 2.46 Å. O2 has 2 Sc at 2.09 and 2.11 Å (147° apart) and 3 Pr (1 at 2.40, 1 at 2.64 and 1 at 2.87 Å). The shortest Pr–Sc distance is 3.28 Å and Pr–Pr 3.92 Å.", "Formation energy: −3.636 eV per atom, from double hcp Pr (space group P6_3/mmc), hcp Sc (space group P6_3/mmc, ferromagnetic in the lowest state that our search found in PBE0, unlike the real metal) and O₂ molecules.", "Magnetism: no moments. Pr's 4f moment is left out, since its 4f electrons are held in the core.", "r²SCAN had relaxed the crystal to 13.15 Å³ per atom.", "Band gap (PBE0): 6.86 eV, direct, at Γ. On this structure r²SCAN's gap is 4.90 eV, and direct."]}, "run_times": {"this_calculation": ["Our DFT code, r²SCAN single point, 4 runs (20 atoms): from 11 s (18 k-points) to 28 s (150 k-points) on 4 vCPUs (Intel Xeon), summing to 85 s.", "Our DFT code, r²SCAN relaxation (20 atoms, 36 k-points, 6 steps): 22 s on 4 vCPUs (Intel Xeon).", "Our DFT code, PBE0 relaxation (20 atoms, 18 k-points, 4 steps): 91 s on 16 vCPUs (AMD EPYC).", "Our DFT code, r²SCAN single point with band energies (20 atoms, 36 k-points, bands at 72 k-points): 9 s on 16 vCPUs (AMD EPYC).", "Our DFT code, r²SCAN single point with band energies, 2 runs (20 atoms, 36 k-points): 13 s (bands at 10 k-points) and 16 s (bands at 14 k-points) on 4 vCPUs (Intel Xeon).", "Our DFT code, PBE0 single point with band energies (20 atoms, 24 k-points, bands at 3 k-points): 51 s on 16 vCPUs (AMD EPYC).", "Together these used 49 vCPU-minutes."]}}